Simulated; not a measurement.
{"formula": "PdTe5", "space_group": "P2/m", "property": "band gap", "method": {"name": "HSE06, without phonons or spin–orbit coupling, but for the values that name the coupling", "program": "dft", "known_error": "In our tests HSE06 closed several narrow gaps, of up to 0.3 eV, and an optical one of 0.75 eV. A zero can also be false where the real crystal has a lower symmetry."}, "notes": ["The calculation keeps the crystal's symmetry, so it could miss a gap that needs orbitals or charges to order, or atoms to pair."], "structure": {"cell": {"a": 5.151, "b": 4.136, "c": 8.07, "beta": 90.84}, "sites": [["Pd", "1a", 0, 0, 0], ["Te", "1f", 0, 0.5, 0.5], ["Te", "2m", 0.275, 0, 0.2877], ["Te", "2n", 0.2983, 0.5, 0.8784]], "relaxed_in": "r²SCAN+rVV10", "starting_structure": "a calculated one from the Alexandria database"}, "values": {"band_gap_eV": 0.0, "band_gap_with_spin_orbit_eV": 0.0}, "ground_state": {"method": "r²SCAN+rVV10", "program": "dft", "energy_above_hull_meV_per_atom": 29, "band_gap_eV": 0.0, "band_gap_with_spin_orbit_eV": 0.0, "magnetic_order": "none"}, "notes_on_the_results": {"notes": ["When HSE06 is made self-consistent with spin–orbit coupling, there is still no gap."]}, "run_times": {"this_property": ["HSE06 single point with band energies (6 atoms, 96 k-points, bands at 11 k-points): 2.2 min on 16 vCPUs (AMD EPYC).", "HSE06 single point (6 atoms, 96 k-points): 41 s on 16 vCPUs (AMD EPYC).", "r²SCAN+SOC single point with band energies (6 atoms, 160 k-points, with a search for the band edges over many further k-points): 18 s on 16 vCPUs (AMD EPYC).", "HSE06+SOC single point with band energies (6 atoms, 96 k-points, bands at 3 k-points): 39 min on 16 vCPUs (AMD EPYC).", "r²SCAN single point, 2 runs (6 atoms): 6 s (48 k-points) and 22 s (480 k-points) on 4 vCPUs (AMD EPYC).", "r²SCAN single point with band energies (6 atoms, 256 k-points, bands at 366 k-points): 12 s on 16 vCPUs (AMD EPYC).", "Together these used 11 vCPU-hours."]}}